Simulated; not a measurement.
{"formula": "Cu2CdGeTe2S2", "space_group": "C2", "property": "point defect", "of": {"defect": "F on S's site"}, "method": {"name": "DD-RSH-CAM supercell at one k-point, with the atoms held where r²SCAN left them after a search in PBEsol, and corrected for its size", "program": "VASP 6.6.1, with our DFT code for the band gap and the permittivities, our DFT code for the step to the valence-band top, and pydefect 0.10.1 for the correction", "known_error": "Seventeen donors' levels were 0.19 eV from measured ones on average, but the six deeper than 0.1 eV were 0.4 off and the worst 1.7. Any check of this hybrid's levels against measurement, here or in the notes, used r²SCAN's step from the supercell's highest filled level to the valence-band top. None was repeated with the hybrid's own step, which is used here. That step is calculated in our DFT code, and is taken to be the same in VASP."}, "notes": ["Those differ slightly, which adds to the error of any difference between the runs, and can by itself fail a check.", "Only the nearest neighbours are listed, so longer bonds may be left out.", "The remaining notes are on the crystal's structure and ground state.", "r²SCAN puts Cu's and Ag's filled d levels too high, so such a compound's gap is typically 0.6 to 1.1 eV too narrow, and can close."], "caution": "Some of these results are doubtful; see the notes after them.", "values": {"host_band_gap_eV": 1.35, "stable_charges": [1, -1], "transition_levels": [{"charges": "+1/-1", "above_valence_band_eV": 0.89, "below_conduction_band_eV": 0.46}]}, "structure": {"cell": {"a": 12.505, "b": 5.831, "c": 5.839, "beta": 116.08}, "sites": [["Cu", "4c", 0.2502, 0, 0.3031], ["Cd", "2a", 0, 0.479, 0], ["Ge", "2b", 0, 0.0397, 0.5], ["Te", "4c", 0.142, 0.7794, 0.8721], ["S", "4c", 0.1306, 0.2427, 0.3984]], "relaxed_in": "r²SCAN", "starting_structure": "a calculated one from the Open Quantum Materials Database"}, "ground_state": {"method": "r²SCAN", "program": "our DFT code", "energy_above_hull_meV_per_atom": 41, "magnetic_order": "none"}, "notes_on_the_results": {"notes": ["Charges from +1 to −1 were calculated, in a supercell of 48 atoms whose images lie 10.8 Å apart. There, at one mean-value k-point, away from Γ, VASP relaxed eleven defect structures with PBEsol, and then, with r²SCAN, the best at each charge that the defect held. A relaxation stops, often at its first step in the second functional, once it is predicted to gain under 4 meV more in the first or 8 meV in the second, and that gain is counted. One that runs out of steps may have up to 50 meV left. The size correction (after Kumagai and Oba) uses a static permittivity of 12.1 to 13.6 by axis, from our DFT code's perturbation theory with r²SCAN. That functional gives this crystal a direct gap of only 0.41 eV, so the permittivity is a rough one, from a coarse k-mesh that avoids the points of high symmetry.", "VASP then ran DD-RSH-CAM on two of the defect's structures and on the perfect cell, with the atoms held. Those are the states that were stable in r²SCAN or might become so, and the hybrid hasn't tested any other charge. The valence-band top is the perfect cell's highest level, moved by DD-RSH-CAM's own step from its k-point to the true top, and the gap of 1.3 eV is DD-RSH-CAM's by our DFT code. These values leave out spin–orbit coupling, which narrows the ground state's gap by 0.05 eV. The step from the perfect cell's highest filled level to the valence-band top is 0.19 eV, by two DD-RSH-CAM runs in our DFT code on r²SCAN's structures: the perfect supercell at its one k-point, and the crystal's own cell on a k-mesh. Having only one k-point shifts that level, usually downwards through the exact exchange, and counting the step from it cancels that error. DD-RSH-CAM's share of exact exchange falls from 100% at short range to 9% at long range, which is the inverse of the crystal's electronic permittivity, and is half way between at 0.4 Å. In our tests DD-RSH-CAM gives Cu₂O its measured gap, but makes those of CuCl, CuBr and CuI 0.5 to 0.8 eV too wide.", "As the Fermi level rises through the gap, the defect's charge goes from +1 to −1. (+1/−1) lies 0.89 eV above the valence-band top and 0.46 eV below the conduction-band bottom. It takes more than one electron at once (negative U), and there the charge 0 lies 0.45 eV higher by a hydrogen-like estimate.", "Counting from the valence-band top, the study from r²SCAN's energies, in HSE06's gap of 1.0 eV, has (+1/−1) at 0.63 eV. That puts (+1/−1) 0.42 eV below HSE06's conduction-band bottom.", "At a charge of +1, it has 1 Ge at 1.84 Å and 1 Cd at 2.46 Å, where S had 2 Cu at 2.29 Å, 1 Ge at 2.30 Å and 1 Cd at 2.58 Å (of which 2 Cu are now 3.63 to 3.83 Å away), and lies 0.9 Å off the site, and 2 Cu atoms have moved 0.8 Å away from the defect's site. At a charge of −1, it has 2 Cu at 2.10 to 2.19 Å and 1 Cd at 2.33 Å, where S had 2 Cu at 2.29 Å, 1 Ge at 2.30 Å and 1 Cd at 2.58 Å (of which 1 Ge is now 2.91 Å away), and lies 0.9 Å off the site.", "At a charge of +1, DD-RSH-CAM leaves a force of 0.7 eV/Å, net of any in the perfect cell, on an atom, so that state might gain up to some tenths of an eV by relaxing."]}, "run_times": {"this_property": ["Our DFT code, r²SCAN DFPT permittivity and Born charges with their ground state (8 atoms, 200 k-points, further k-points of its own for the field's response): 2.2 min on 16 vCPUs (AMD EPYC).", "Our DFT code, RPA@r²SCAN dielectric matrix at one q-point with its ground state (8 atoms, 4 k-points, 798 empty bands, 150 eV screening cutoff): 16 s on 16 vCPUs (AMD EPYC).", "Our DFT code, DD-RSH-CAM single point (8 atoms, 75 k-points): 98 s on 16 vCPUs (AMD EPYC).", "Our DFT code, DD-RSH-CAM's screened stand-in single point with band energies (8 atoms, 75 k-points, bands at 1 k-point): 2.1 min on 16 vCPUs (AMD EPYC).", "Our DFT code, r²SCAN single point (8 atoms, 48 k-points): 9 s on 4 vCPUs (AMD EPYC).", "Our DFT code, HSE06 single point with band energies (8 atoms, 75 k-points, bands at 1 k-point): 76 s on 16 vCPUs (AMD EPYC).", "Our DFT code, r²SCAN single point with band energies (8 atoms, 5×5×5 k-mesh, bands at 4 k-points): 16 s on 4 vCPUs (AMD EPYC).", "Our DFT code, r²SCAN DFPT permittivity and Born charges with their ground state (8 atoms, 48 k-points): 2.9 min on 16 vCPUs (AMD EPYC).", "Our DFT code, r²SCAN DFPT Γ-point phonons with their ground state (8 atoms, 48 k-points): 14 min on 16 vCPUs (AMD EPYC).", "pydefect, finite-size charge corrections, 13 runs: 2 to 3 s each on 4 vCPUs (AMD EPYC), summing to 29 s.", "Our DFT code, DD-RSH-CAM single point of the perfect supercell for the step to the valence-band top (48 atoms, 1 k-point): 39 s on 16 vCPUs (Intel Xeon).", "Our DFT code, DD-RSH-CAM single point with band edges for the step to the valence-band top (8 atoms, 125 k-points): 32 s on 16 vCPUs (Intel Xeon).", "Its runs, timed or not, include those on the perfect crystal, and the semilocal search for the defect's structures."]}}